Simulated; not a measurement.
{"formula": "SmPd2Al3", "space_group": "P6/mmm", "property": "sound speeds, the Debye temperature, and rough estimates of the thermal conductivity", "method": {"name": "Christoffel's equation for sound, starting from the crystal as relaxed in r²SCAN+D3", "program": "dft", "run_in": "r²SCAN+D3", "by_quantity": ["Debye temperature, longitudinal speed of sound, transverse speed of sound: r²SCAN+D3, from the elastic constants"], "in_general": "The elastic constants, from strained cells in the ground state's own method, give the speeds and the Debye temperature. Cahill's model gives the conductivity of a glass, and Slack's formula a rough one for the crystal, with no scattering calculated and the anharmonicity guessed from Poisson's ratio. In our test on 51 measured crystals, with r²SCAN's elastic constants, Slack's was typically off by a factor of 2.6, either way. The ground state's own program gives the stresses. Our own scripts fit the elastic constants to them, and apply the published formulas.", "caveats": ["Our PAW files hold the 4f electrons of Sm in the core, as those of a trivalent ion, so its 4f moments and levels are left out unless a method treats that shell by name."]}, "structure": {"cell": {"a": 5.376, "c": 4.196}, "sites": [["Sm", "1a", 0, 0, 0], ["Pd", "2c", "1/3", "2/3", 0], ["Al", "3g", 0.5, 0, 0.5]], "relaxed_in": "r²SCAN+D3", "starting_structure": "a measured one from the Crystallography Open Database"}, "values": {"longitudinal_sound_speed_of_a_polycrystal_in_km/s": 5.58, "shear_sound_speed_of_a_polycrystal_in_km/s": 3.15, "Debye_mean_of_the_sound_speeds_in_km/s": 3.5, "highest_sound_speed_in_any_direction_in_km/s": 6.07, "lowest_sound_speed_in_any_direction_in_km/s": 3.01, "acoustic_impedance_of_a_polycrystal_in_MRayl": 39.2, "Debye_temperature_from_the_elastic_constants_in_K": 401, "least_lattice_thermal_conductivity_at_300_K_by_Cahill's_model_in_W/(m_K)": 0.87, "lattice_thermal_conductivity_at_300_K_by_Slack's_formula_in_W/(m_K)": null}, "notes_on_the_results": {"notes": ["Sound, from the elastic constants by the DFT code's r²SCAN+D3: in a polycrystal 5.58 km/s lengthwise and 3.15 in shear, from a bulk modulus of 126 GPa, a shear modulus of 69.6 GPa and a density of 7.02 g/cm³. Its acoustic impedance is 39.2 MRayl.", "The three waves' speeds in km/s are 5.39, 3.19 and 3.01 along a; 6.07, 3.19 and 3.19 along c. Over all directions they range from 3.01 to 6.07.", "Debye temperature: 401 K, from a mean speed of 3.50 km/s, which is over the single crystal's directions and weights the slowest waves most.", "Cahill's model gives 0.87 W/(m K) at 300 K for the conductivity that its lattice would have as a glass, which is roughly the least that it could have.", "In r²SCAN+D3 it is a metal, whose electrons carry and scatter heat, so Slack's estimate is left out."]}, "run_times": {"this_calculation": ["r²SCAN+D3 relaxation in a fixed cell for the elastic constants, 4 runs (6 atoms, 2,704 k-points): from 6 s (1 step) to 41 s (3 steps) on 16 vCPUs (AMD EPYC), summing to 86 s."]}}